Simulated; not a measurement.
{"formula": "Rb2ZrTe3", "space_group": "C2/c", "property": "Bader charges", "method": {"name": "r²SCAN+rVV10, with Bader's analysis of the density", "program": "our DFT code", "known_error": "In our tests on over 100 crystals, our DFT code's and VASP's mean charges of an element differed by 0.01 e in the median, and by about 0.3 e at most, in perchlorates, where our DFT code's match a calculation with all the electrons."}, "notes": ["A Bader charge is not an oxidation state: in a salt it's usually smaller, and in an alloy it also counts how the atoms share the space.", "Our own script averages the atoms' charges, and gives any maximum of the density on a bond between two like atoms of a non-metal or metalloid to those atoms.", "The values leave out spin–orbit coupling.", "The remaining notes are on the crystal's structure and ground state.", "Without spin–orbit coupling, a narrow gap in r²SCAN+rVV10 of a compound of Sb, Te, Hg or Tl can be too wide as well as too narrow."], "caution": "The crystal's structure or ground state is in some doubt; see the notes after the results.", "values": {"mean_charges_e": {"Rb": 0.8, "Zr": 1.76, "Te": -1.12}, "mean_basin_volumes_Å3": {"Rb": 31.4, "Zr": 16.7, "Te": 55.4}}, "structure": {"cell": {"a": 13.202, "b": 9.68, "c": 7.721, "beta": 95.37}, "sites": [["Rb", "8f", 0.1544, 0.1723, 0.1972], ["Zr", "4e", 0, 0.584, 0.25], ["Te", "4e", 0, 0.8619, 0.25], ["Te", "8f", 0.1481, 0.471, 0.5001]], "relaxed_in": "r²SCAN+rVV10", "starting_structure": "a calculated one from the Alexandria database"}, "ground_state": {"method": "r²SCAN+rVV10", "program": "our DFT code", "energy_above_hull_meV_per_atom": 10, "magnetic_order": "none"}, "notes_on_the_results": {"notes": ["The remaining notes are on the crystal's structure and ground state.", "The crystal lies 10 meV per atom above another structure of this formula, one from the Materials Project in space group P2_1/c."]}, "run_times": {"this_property": ["Our DFT code, r²SCAN+rVV10 single point with Bader charges (12 atoms, 80 k-points): 16 s on 16 vCPUs (Intel Xeon)."]}}